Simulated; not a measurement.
{"formula": "MgCd3Te4", "space_group": "I-42m", "property": "large polarons", "method": {"name": "r²SCAN+rVV10, by Fröhlich's model and Feynman's solution of it, from the band masses, the Born charges and the vibrations at Γ, with the response to a field in r²SCAN", "program": "dft", "known_error": "In our tests on six simple semiconductors and halides, the electrons' coupling lay within 20% of the value that follows from measurements in five (listed by Devreese, arXiv:cond-mat/0004497) and was half of it in CuCl (whose measured phonon we took from memory), and holes, edges of d or f bands and compounds of Pb, Bi or Po weren't tested."}, "notes": ["Spin–orbit coupling is left out. Where the edge is made of the p, d or f levels of Te, it can change a mass severalfold, and the other values change with the mass.", "Masses are in electron masses, at the polar phonons' energy from each band edge, and α is the Fröhlich coupling. The model leaves out short-range forces, which can trap a carrier whatever its α.", "The remaining notes are on the crystal's structure and ground state.", "The gap in r²SCAN+rVV10 is typically 20 to 30% too narrow, by our tests.", "With spin–orbit coupling a gap in r²SCAN+rVV10 is usually too narrow, so it needn't be nearer the real one than the gap without."], "values": {"electron_frohlich_coupling": 0.396, "electron_polaron_binding_meV": 8.8, "electron_polaron_mass_m_e": 0.13, "hole_frohlich_coupling": 0.903, "hole_polaron_binding_meV": 20, "hole_polaron_mass_m_e": 0.82, "mean_longitudinal_polar_phonon_meV": 22}, "structure": {"cell": {"a": 6.497, "c": 12.993}, "sites": [["Mg", "2a", 0, 0, 0], ["Cd", "2b", 0, 0, 0.5], ["Cd", "4d", 0, 0.5, 0.25], ["Te", "8i", 0.2472, 0.2472, 0.1237]], "relaxed_in": "r²SCAN+rVV10", "starting_structure": "a calculated one from the Alexandria database"}, "ground_state": {"method": "r²SCAN+rVV10", "program": "dft", "energy_above_hull_meV_per_atom": 2, "magnetic_order": "none"}, "notes_on_the_results": {"notes": ["ε∞ is 6.67 and ε₀ is 9.46, and 1/ε∞ − 1/ε₀, as a mean over directions, is 0.0442. The longitudinal polar modes that screen most lie between 20 and 32 meV.", "Electrons, at Γ: the conductivity mass is 0.13, and α uses ⟨√m⟩² = 0.13. Summed over the polar modes, α is 0.40, and with a mean phonon of 22 meV the length √(ħ/2mω) is 37.1 Å. The polaron is bound by 8.8 meV, and its mass is 0.13.", "Holes, at Γ: the conductivity mass is 0.69, and α uses ⟨√m⟩² = 0.65, over 3 bands. Summed over the polar modes, α is 0.90, and with a mean phonon of 22 meV the length √(ħ/2mω) is 16.3 Å. The polaron is bound by 20.1 meV, and its mass is 0.82. By direction and band, the masses run from about 0.12 to 2.9 or more, so one mass stands for them only roughly."]}, "run_times": {"this_property": ["r²SCAN+rVV10 finite-difference Γ-point phonons with their ground state (8 atoms, 75 k-points): 50 s on 16 vCPUs (AMD EPYC).", "r²SCAN DFPT permittivity and Born charges with their ground state (8 atoms, 75 k-points, 7×7×7 k-mesh for the density and further k-points of its own for the field's response): 45 s on 16 vCPUs (AMD EPYC).", "r²SCAN+rVV10 single point with band energies (8 atoms, 32 k-points, bands at 49 k-points): 19 s on 4 vCPUs (AMD EPYC).", "Together these used 27 vCPU-minutes."]}}